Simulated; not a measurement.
{"material": "amorphous Sb₅₀S₂₇Te₂₃", "family": "infrared chalcogenide glasses", "design": {"base": "Sb", "second": "Te", "second_percent": 23, "third": "S", "third_percent": 27, "fourth": null, "fourth_percent": 0}, "nominal_atomic_percent": {"S": 27.0, "Sb": 50.0, "Te": 23.0}, "method": "One cell of this glass, which learned potentials quenched from the melt and DFT then relaxed. One cell's values scatter about the glass's. The melts were cooled under a load, which was chosen to bring six trial glasses near their measured densities. So fast a quench leaves more disorder than a real glass has, and the composition may really crystallise or unmix. The cells were relaxed in r²SCAN+rVV10 at one k-point, without spin, first by VASP and then more tightly by our DFT code, which moved this cell's atoms by up to 0.04 Å. The density, the neighbours, the spectrum and HSE06's levels are our DFT code's, of the cells as it left them. The moduli, the formation energy and any dielectric constant are VASP's, of the cells as VASP had left them. A cell counts as relaxed if no force is over 0.15 eV/Å. A learned potential proposes how the ions follow a strain or a field, and directions in which it slides are pinned. That can leave one cell's modulus a fifth too high. The moduli are Voigt's averages, an upper bound. Neighbours are counted within 0.4 Å of the sum of their covalent radii but not across four-membered rings, and their means are over the atoms. The mean bond length averages each kind of bond's median. The formation energy is from the elements' crystals and molecules, whose runs had their own cutoff and k-meshes, with no correction. The electrons' responses are plain r²SCAN's. The spectrum is our DFT code's, of independent electrons on a 2×2×2 mesh, with the empty bands raised by HSE06's shift. Tauc's line is fitted where α is 100,000 to 400,000 per cm. The index is at 1550 nm, from that spectrum alone. The index leaves out the defects' absorption, below the Tauc gap or under 0.25 eV in r²SCAN. From that cut up to the foot of the range of Tauc's fit, or to 0.2 eV above the cut if that is higher, ε₂ is capped by a curve of Tauc's form, (1 − cut/E)², which is scaled to meet the spectrum there, so that ε₂ falls to zero with no step. That shape is a choice. The cut, and the share of ε₂ that the cap keeps, are the whole glass's. A nearly gapless cell's index can be a fifth from the others'. In plain r²SCAN this cell's gap is 0.33 eV at Γ, but 0.19 eV on the spectrum's mesh, so a gap at Γ overstates its band gap.", "check_against_measurements": {"summary": "Against measurements on chalcogenide films and glasses, this method's mean error, and its root-mean-square error in a change, were: density 3% low and 4% (32 cases, and 1 with no value); Young's modulus 14% low and 20% (32 cases); index 7% high and 11% (18 cases); dielectric constant κ 4% high and 24% (8 cases, and 2 with no value); Tauc gap 22% low and 29% (27 cases). Over amorphous materials of all sorts, they were 1% high and 2% for 50 bond lengths, and 1% high and 13% for 53 coordination numbers. Between like materials the Tauc gap did no better than predicting no change. There were too few cases to judge dielectric constant κ. No formation energy or thermal conductivity was compared. The check didn't have the cap on the spectrum, or our DFT code's relaxation, spectra and levels, so the errors with those are untested.", "properties": {"density": {"bar": "met", "least_change_taken_as_resolved": "10%"}, "Young's modulus": {"bar": "missed, with an error in a change of 20%, against a bar of 13% and 44% for predicting no change", "least_change_taken_as_resolved": "22%"}, "refractive index": {"bar": "missed, with an error in a change of 11%, against a bar of 3.5% and 22% for predicting no change", "least_change_taken_as_resolved": "13%"}, "mean bond length": {"bar": "missed, with an error in a change of 2.7% among films, against a bar of 2% and 22% for predicting no change", "least_change_taken_as_resolved": "4%"}, "mean coordination number": {"bar": "missed, with an error in a change of 13% (15% among films), against a bar of 10% and 69% for predicting no change", "least_change_taken_as_resolved": "17%"}}, "failed": {"Tauc gap, between like materials": "an error in a change of 29%, against a bar of 9% and 24% for predicting no change"}}, "atoms_in_the_cell": {"S": 27, "Sb": 50, "Te": 23}, "density_g_per_cm3": 5.267, "youngs_modulus_gpa": null, "mean_coordination": 2.7, "mean_bond_length_angstrom": 2.762, "formation_energy_ev_per_atom": -0.065, "refractive_index": 4.746, "tauc_gap_ev": 0.579, "bulk_modulus_gpa": null, "shear_modulus_gpa": null, "hse06_gap_between_levels_at_gamma_ev": 0.468, "failures": ["It gave no response to a field. As VASP had left it, its gap in r²SCAN is under 0.25 eV, which is too narrow for a finite field."], "structure_from_the_learned_potential": {"cubic_cell_side_angstrom": 14.513, "positions_angstrom": {"S": [[11.532, 2.964, 7.194], [9.228, 5.022, 5.986], [3.828, 1.319, 1.892], [7.02, 1.213, 10.292], [13.706, 2.948, 10.306], [1.203, 9.539, 13.937], [1.183, 14.171, 13.713], [14.038, 0.41, 7.289], [12.18, 4.786, 3.844], [9.886, 1.96, 4.281], [5.449, 4.687, 2.017], [6.973, 0.997, 2.463], [0.391, 3.94, 6.258], [3.863, 6.66, 10.066], [4.093, 4.272, 5.629], [14.178, 2.962, 13.752], [6.204, 11.866, 1.099], [2.682, 6.122, 13.45], [4.463, 14.404, 12.223], [6.959, 2.227, 6.6], [9.053, 5.16, 2.449], [10.893, 5.27, 9.72], [4.822, 9.116, 12.79], [1.552, 0.946, 4.639], [13.06, 5.862, 0.156], [0.104, 6.5, 11.02], [11.98, 9.093, 13.763]], "Sb": [[9.966, 3.343, 0.538], [9.7, 13.856, 7.493], [6.636, 4.295, 7.938], [11.993, 4.496, 11.827], [2.245, 7.782, 11.646], [8.707, 13.965, 10.754], [12.875, 3.62, 1.312], [13.32, 0.713, 13.153], [3.997, 12.057, 11.445], [3.969, 5.882, 3.622], [12.966, 4.707, 8.274], [4.807, 2.0, 5.304], [2.837, 12.392, 7.618], [12.718, 12.156, 9.649], [6.287, 9.369, 3.086], [9.427, 0.83, 2.121], [6.912, 13.23, 6.473], [11.308, 13.312, 5.091], [11.704, 7.631, 1.214], [3.945, 3.417, 0.553], [8.07, 3.634, 4.277], [8.528, 3.158, 9.853], [4.525, 3.187, 9.573], [8.941, 12.601, 3.637], [11.681, 10.501, 5.746], [2.026, 9.681, 4.151], [1.183, 4.281, 11.149], [5.205, 13.67, 8.789], [8.974, 8.536, 11.715], [13.459, 11.881, 1.984], [8.115, 11.048, 14.268], [6.132, 14.406, 0.408], [2.223, 0.79, 11.839], [2.549, 5.059, 8.707], [1.376, 0.832, 2.149], [5.008, 8.761, 6.977], [14.265, 5.938, 4.706], [5.332, 7.136, 14.217], [0.374, 8.689, 8.028], [10.404, 11.044, 8.299], [13.855, 1.899, 5.298], [12.107, 1.083, 8.638], [13.61, 11.013, 13.647], [1.19, 7.081, 0.896], [3.645, 8.443, 1.879], [7.112, 4.883, 11.811], [10.313, 6.367, 4.253], [3.428, 10.69, 14.28], [10.595, 8.175, 9.438], [7.4, 10.596, 7.527]], "Te": [[3.101, 9.975, 9.043], [2.32, 7.42, 5.883], [10.575, 2.095, 12.415], [8.64, 9.953, 4.964], [9.496, 5.981, 13.076], [11.326, 12.468, 12.078], [13.75, 8.679, 2.913], [13.443, 9.563, 10.428], [10.259, 11.063, 1.685], [12.439, 7.231, 6.699], [6.632, 2.925, 13.828], [1.79, 12.477, 2.255], [6.437, 7.108, 4.773], [7.737, 7.556, 9.394], [7.768, 8.232, 0.944], [1.45, 13.025, 10.282], [1.485, 4.57, 2.428], [3.419, 1.316, 7.759], [7.067, 11.656, 10.638], [4.377, 10.993, 5.297], [12.58, 0.112, 1.338], [8.714, 13.971, 13.753], [14.441, 11.062, 6.586]]}}, "structure_relaxed_by_dft": {"cubic_cell_side_angstrom": 14.608, "positions_angstrom": {"S": [[11.654, 3.326, 7.197], [9.142, 5.108, 6.085], [3.773, 1.404, 2.103], [7.213, 1.279, 10.293], [13.826, 3.092, 10.473], [1.498, 9.411, 13.492], [1.298, 14.336, 13.801], [13.885, 0.556, 7.345], [12.117, 4.854, 3.896], [9.912, 2.051, 4.363], [5.375, 4.654, 1.924], [7.107, 1.162, 2.506], [0.416, 4.009, 6.133], [4.144, 5.988, 10.3], [4.069, 4.149, 5.551], [14.215, 3.059, 13.965], [6.333, 12.071, 1.384], [2.992, 6.085, 13.622], [4.651, 14.247, 12.312], [6.997, 2.284, 6.741], [9.015, 5.241, 2.555], [11.212, 5.456, 9.925], [5.121, 9.065, 12.947], [1.298, 0.745, 4.703], [13.001, 5.849, 0.297], [0.396, 6.614, 11.253], [11.979, 8.978, 13.853]], "Sb": [[10.002, 3.37, 0.521], [9.67, 14.063, 7.552], [6.395, 4.302, 8.033], [12.25, 4.533, 12.024], [2.683, 7.674, 11.708], [9.01, 14.239, 10.581], [12.823, 3.628, 1.432], [13.614, 0.778, 13.172], [4.087, 11.95, 11.386], [3.909, 5.883, 3.598], [13.147, 4.933, 8.413], [4.965, 1.951, 5.27], [2.941, 12.334, 7.688], [12.724, 12.211, 9.887], [6.318, 9.466, 3.103], [9.542, 0.933, 2.163], [6.969, 13.34, 6.447], [11.455, 13.377, 5.193], [11.732, 7.675, 1.344], [3.77, 3.388, 0.565], [8.075, 3.693, 4.357], [8.417, 3.433, 9.967], [4.325, 2.947, 9.498], [9.124, 12.775, 3.634], [11.818, 10.627, 5.938], [1.933, 9.741, 4.285], [1.306, 4.309, 11.157], [5.342, 13.614, 8.841], [9.074, 8.644, 11.878], [13.47, 12.028, 1.949], [8.092, 11.313, 14.452], [6.155, 14.562, 0.572], [2.511, 0.691, 11.915], [2.541, 4.987, 8.669], [1.348, 0.771, 2.229], [5.144, 8.718, 6.902], [14.259, 6.001, 4.698], [5.415, 7.163, 14.581], [0.325, 8.687, 8.175], [10.4, 11.164, 8.443], [13.825, 1.993, 5.309], [11.905, 1.359, 8.55], [13.532, 10.931, 13.746], [1.289, 7.182, 0.684], [3.565, 8.523, 1.911], [7.018, 5.087, 12.062], [10.256, 6.443, 4.354], [3.541, 10.645, 14.116], [10.551, 8.326, 9.462], [7.497, 10.631, 7.335]], "Te": [[2.973, 9.877, 9.13], [2.262, 7.453, 5.89], [10.709, 2.173, 12.565], [8.7, 10.107, 4.761], [9.537, 6.077, 13.159], [11.525, 12.528, 12.449], [13.951, 8.757, 2.749], [13.467, 9.582, 10.528], [10.358, 11.217, 1.636], [12.441, 7.281, 6.75], [6.077, 2.752, 13.378], [1.741, 12.502, 2.198], [6.5, 7.206, 4.797], [7.704, 7.658, 9.628], [7.879, 8.386, 1.053], [1.62, 12.995, 10.388], [1.452, 4.74, 2.409], [3.474, 1.054, 7.566], [7.427, 11.92, 10.532], [4.375, 10.952, 5.31], [12.642, 0.038, 1.12], [8.613, 14.196, 13.876], [14.519, 11.097, 6.718]]}}, "structure_as_vasp_had_left_it": {"cubic_cell_side_angstrom": 14.604, "positions_angstrom": {"S": [[11.655, 3.302, 7.203], [9.147, 5.093, 6.083], [3.78, 1.412, 2.092], [7.204, 1.282, 10.283], [13.827, 3.09, 10.464], [1.481, 9.419, 13.526], [1.286, 14.328, 13.799], [13.905, 0.542, 7.345], [12.119, 4.828, 3.903], [9.906, 2.035, 4.364], [5.38, 4.66, 1.921], [7.099, 1.15, 2.512], [0.421, 4.003, 6.15], [4.137, 6.027, 10.298], [4.074, 4.148, 5.557], [14.207, 3.062, 13.951], [6.328, 12.06, 1.389], [2.975, 6.088, 13.618], [4.642, 14.265, 12.305], [6.994, 2.279, 6.738], [9.019, 5.222, 2.545], [11.201, 5.45, 9.917], [5.096, 9.063, 12.94], [1.324, 0.755, 4.702], [13.0, 5.848, 0.299], [0.38, 6.618, 11.252], [12.003, 8.966, 13.826]], "Sb": [[9.995, 3.379, 0.528], [9.671, 14.051, 7.543], [6.408, 4.312, 8.022], [12.244, 4.539, 12.026], [2.666, 7.693, 11.711], [9.001, 14.229, 10.573], [12.828, 3.622, 1.437], [13.595, 0.78, 13.157], [4.082, 11.958, 11.399], [3.914, 5.882, 3.603], [13.153, 4.916, 8.415], [4.95, 1.938, 5.278], [2.925, 12.352, 7.687], [12.728, 12.224, 9.868], [6.311, 9.462, 3.107], [9.536, 0.921, 2.156], [6.957, 13.329, 6.436], [11.466, 13.369, 5.175], [11.714, 7.679, 1.329], [3.772, 3.398, 0.554], [8.067, 3.678, 4.356], [8.434, 3.425, 9.959], [4.334, 2.977, 9.518], [9.119, 12.765, 3.63], [11.821, 10.604, 5.904], [1.919, 9.759, 4.275], [1.307, 4.316, 11.158], [5.337, 13.621, 8.847], [9.077, 8.651, 11.876], [13.469, 12.02, 1.939], [8.083, 11.297, 14.442], [6.142, 14.55, 0.57], [2.491, 0.705, 11.914], [2.541, 5.012, 8.664], [1.352, 0.777, 2.223], [5.124, 8.719, 6.913], [14.259, 5.993, 4.699], [5.402, 7.151, 14.566], [0.336, 8.674, 8.162], [10.409, 11.154, 8.418], [13.832, 1.984, 5.312], [11.92, 1.333, 8.558], [13.544, 10.934, 13.716], [1.271, 7.177, 0.697], [3.562, 8.519, 1.92], [7.025, 5.092, 12.054], [10.262, 6.429, 4.348], [3.538, 10.65, 14.141], [10.572, 8.315, 9.463], [7.489, 10.624, 7.36]], "Te": [[2.972, 9.887, 9.129], [2.255, 7.457, 5.885], [10.701, 2.171, 12.554], [8.699, 10.094, 4.772], [9.551, 6.076, 13.16], [11.516, 12.538, 12.427], [13.937, 8.748, 2.758], [13.477, 9.594, 10.522], [10.361, 11.2, 1.63], [12.434, 7.276, 6.748], [6.092, 2.754, 13.38], [1.755, 12.496, 2.199], [6.497, 7.197, 4.805], [7.714, 7.657, 9.616], [7.87, 8.373, 1.048], [1.605, 12.996, 10.387], [1.45, 4.726, 2.413], [3.465, 1.073, 7.594], [7.396, 11.909, 10.535], [4.372, 10.96, 5.309], [12.639, 0.043, 1.125], [8.608, 14.186, 13.867], [14.519, 11.094, 6.705]]}}, "notes_on_the_results": {"why_null": "Values of youngs_modulus_gpa, bulk_modulus_gpa and shear_modulus_gpa that aren't known to be sound are left out."}, "run_times": ["melt and quench on a learned NEP in LAMMPS, and an anneal on PET-MAD-S 1.6, 6 runs (100 atoms): 946 to 1,312 s each on 4 vCPUs (AMD EPYC).", "r²SCAN+rVV10 relaxation in our DFT code, 6 runs (100 atoms): 57 to 284 s each on 8 vCPUs (AMD EPYC).", "r²SCAN optical spectrum and HSE06 levels in our DFT code, 6 runs (100 atoms): 106 to 354 s each on 16 vCPUs (AMD EPYC, Intel Xeon)."]}